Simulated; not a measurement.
{"formula": "SrMgZnIn2", "space_group": "I-4m2", "property": "electric field gradients and quadrupole couplings", "method": {"name": "r²SCAN", "program": "dft", "known_error": "In our tests on 74 crystals, 83 quadrupole couplings of various elements lay typically 10% from the measured ones, and within 25% four times in five, though small ones can be far off."}, "notes": ["The gradients are for atoms at rest. Vzz is the tensor's principal value of largest size. A coupling is the size of eQVzz/h, for the isotope's tabulated quadrupole moment Q (Stone, IAEA, INDC(NDS)-0833, 2021).", "Spin–orbit coupling is left out, which can move the gradients at and beside In. In our tests it moved some heavy elements' by next to nothing, and Bi's in Bi₂Se₃ by over half."], "caution": "Some of these results are doubtful; see the notes after them.", "structure": {"cell": {"a": 4.606, "c": 12.245}, "sites": [["Sr", "2a", 0, 0, 0], ["Mg", "2c", 0, 0.5, 0.25], ["Zn", "2d", 0, 0.5, 0.75], ["In", "4e", 0, 0, 0.384]], "relaxed_in": "r²SCAN", "starting_structure": "a calculated one from the Alexandria database"}, "values": {"sites": {"Sr": {"Vzz_1e21_V_per_m2": 2.64, "asymmetry": 0.0, "isotope": "87Sr", "quadrupole_coupling_size_MHz": 19.5, "highest_NQR_line_MHz": 3.25}, "Mg": {"Vzz_1e21_V_per_m2": -0.72, "asymmetry": 0.0, "isotope": "25Mg", "quadrupole_coupling_size_MHz": 3.47, "highest_NQR_line_MHz": 1.04}, "Zn": {"Vzz_1e21_V_per_m2": -0.71, "asymmetry": 0.0, "isotope": "67Zn", "quadrupole_coupling_size_MHz": 2.08, "highest_NQR_line_MHz": 0.624}, "In": {"Vzz_1e21_V_per_m2": -1.97, "asymmetry": 0.9, "Vzz_axis": "at right angles to c", "isotope": "115In", "quadrupole_coupling_size_MHz": 36.8, "highest_NQR_line_MHz": 5.72}}}, "ground_state": {"method": "r²SCAN", "program": "dft", "energy_above_hull_meV_per_atom": 75, "magnetic_order": "none"}, "notes_on_the_results": {"notes": ["At In, a coarser mesh of k-points changes the gradient by 9%.", "By Löwdin's projections, In's p orbital along the axis of Vzz holds 1.02 electrons, and the two across it 0.95 each on average. These counts move charge from anions to cations, so they compare only between sites with like neighbours, and to about 0.03 electron. In our tests an imbalance of under 0.2 electron followed the gradient poorly.", "At Sr, Mg and Zn, a coarser mesh of k-points may change the gradient by up to a quarter, or by 0.04 × 10²¹ V/m² where it is small.", "Where the asymmetry is near 1, Vzz's sign and axis say little."]}, "run_times": {"this_property": ["r²SCAN single point with electric field gradients, 2 runs (5 atoms): 20 s (1,600 k-points) and 32 s (3,087 k-points) on 4 vCPUs (AMD EPYC).", "r²SCAN single point (5 atoms, 800 k-points): 16 s on 4 vCPUs (AMD EPYC).", "Together these used 4.5 vCPU-minutes."]}}